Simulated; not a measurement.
{"formula": "ZnAlON", "space_group": "Pmc2_1", "property": "Seebeck coefficient against doping and temperature", "of": {"carriers": "electrons"}, "method": {"name": "Boltzmann equation at a constant relaxation time, on r²SCAN's bands with spin–orbit coupling", "program": "The DFT code and BoltzTraP2 26.3.1", "known_error": "In our only tests with gaps over 1 eV in r²SCAN, on three oxides and TiCoSb, whose gaps reach 2.2 eV, it fell short of all 14 measured coefficients, typically by a third."}, "notes": ["Each mass is that of one parabolic band with as many electrons and the same conductivity or Seebeck coefficient.", "The values without an axis are for grains of all orientations side by side.", "While one sign of carrier conducts, the coefficient depends on how the relaxation time changes with energy, and not on its length. The second set of values has scattering in proportion to the density of states, which in doped crystals missed measurements by more, nearly always falling short, and sometimes had the wrong sign.", "The highest power factor is sought among the dopings of 10¹⁷ to 10²¹ per cm³ that give the coefficient the carriers' own sign, and leave the Fermi level within 0.5 eV of the gap.", "Doping only moves the Fermi level in the static crystal's bands, which is crude at 10²¹ per cm³. Phonon drag and polarons are left out, and whether the crystal can be so doped or so heated isn't calculated.", "The remaining notes are on the crystal's structure and ground state.", "The gap of an oxide of Zn, Cd, In or tetravalent Sn in r²SCAN is often half the real one."], "caution": "Some of these results are doubtful; see the notes after them.", "structure": {"cell": {"a": 3.161, "b": 5.446, "c": 5.157}, "sites": [["Zn", "2a", 0, 0.1806, 0], ["Al", "2b", 0.5, 0.3437, 0.4848], ["O", "2a", 0, 0.1888, 0.5871], ["N", "2b", 0.5, 0.347, 0.1282]], "relaxed_in": "r²SCAN", "starting_structure": "a calculated one from the Open Quantum Materials Database"}, "values": {"net_doping_per_cm3": [1e+18, 1e+19, 1e+20, 1e+21], "seebeck_coefficient_microvolt_per_K": {"300 K": [-335, -153, -42, null], "600 K": [-426, -234, -82, null], "900 K": [-480, -286, -117, null]}, "seebeck_coefficient_with_scattering_by_density_of_states_microvolt_per_K": {"300 K": [-290, -115, -23, null], "600 K": [-376, -187, -48, null], "900 K": [-428, -234, -74, null]}, "seebeck_coefficient_by_axis_microvolt_per_K": {"a": {"300 K": [-334, -153, -42, null], "600 K": [-425, -233, -82, null], "900 K": [-479, -284, -116, null]}, "b": {"300 K": [-336, -154, -43, null], "600 K": [-427, -235, -84, null], "900 K": [-482, -288, -119, null]}, "c": {"300 K": [-335, -153, -42, null], "600 K": [-425, -233, -82, null], "900 K": [-480, -285, -116, null]}}, "conductivity_over_relaxation_time_1e18_per_ohm_m_s": {"300 K": [0.094, 0.92, 8.3, null], "600 K": [0.09, 0.89, 8.1, null], "900 K": [0.086, 0.85, 7.9, null]}, "conductivity_over_relaxation_time_by_axis_1e18_per_ohm_m_s": {"a": {"300 K": [0.094, 0.92, 8.1, null], "600 K": [0.089, 0.88, 7.9, null], "900 K": [0.085, 0.84, 7.7, null]}, "b": {"300 K": [0.094, 0.93, 8.5, null], "600 K": [0.091, 0.9, 8.4, null], "900 K": [0.088, 0.87, 8.2, null]}, "c": {"300 K": [0.094, 0.93, 8.2, null], "600 K": [0.09, 0.89, 8.1, null], "900 K": [0.086, 0.85, 7.8, null]}}, "undoped_seebeck_coefficient_microvolt_per_K": {"900 K": -461}, "undoped_seebeck_coefficient_with_scattering_by_density_of_states_microvolt_per_K": {"900 K": -878}, "undoped_seebeck_coefficient_by_axis_microvolt_per_K": {"a": {"900 K": 25}, "b": {"900 K": -945}, "c": {"900 K": -808}}, "undoped_conductivity_over_relaxation_time_1e18_per_ohm_m_s": {"900 K": 0.00044}, "undoped_conductivity_over_relaxation_time_by_axis_1e18_per_ohm_m_s": {"a": {"900 K": 0.00061}, "b": {"900 K": 0.00035}, "c": {"900 K": 0.00037}}, "undoped_carriers_of_each_sign_per_cm3": {"900 K": 4000000000000000.0}, "fermi_level_above_the_conduction_band_bottom_eV": {"300 K": [-0.03, 0.05, 0.25, null], "600 K": [-0.12, 0.01, 0.24, null], "900 K": [-0.24, -0.05, 0.22, null]}, "conductivity_mass_in_electron_masses": {"300 K": [0.3, 0.3, 0.34, null], "600 K": [0.31, 0.32, 0.35, null], "900 K": [0.33, 0.33, 0.36, null]}, "seebeck_mass_in_electron_masses": {"300 K": [0.29, 0.29, 0.31, null], "600 K": [0.3, 0.3, 0.31, null], "900 K": [0.3, 0.3, 0.31, null]}, "highest_power_factor_over_relaxation_time_1e10_W_per_m_K2_s": {"300 K": 2.2, "600 K": 6.1, "900 K": 11}, "doping_at_that_power_factor_per_cm3": {"300 K": 1e+19, "600 K": 4e+19, "900 K": 7e+19}, "seebeck_coefficient_at_that_power_factor_microvolt_per_K": {"300 K": -133, "600 K": -133, "900 K": -136}, "gap_of_these_bands_eV": 1.59}, "ground_state": {"method": "r²SCAN", "program": "dft", "energy_above_hull_meV_per_atom": 59, "magnetic_order": "none"}, "notes_on_the_results": {"notes": ["The bands have a gap of 1.59 eV, against a gap of 1.59 eV without spin–orbit coupling.", "Within 0.3 eV of their bottom, the conduction bands have minima at Γ (one valley).", "The sums count the calculated bands' states within 1.2 eV of the band edges, with BoltzTraP2's limit on the Fermi function's argument (fd._FD_XMAX) set to 60. For the second set, our script finds the mean squared velocity at each energy in bins of 0.005 meV, on up to eight randomly shifted k-meshes.", "BoltzTraP2 interpolated the bands from 449 k-points that symmetry leaves distinct, and misses further points near the edges by about 1 meV. As a check, the sums were repeated with those further points in the interpolation, with other random shifts. That changes the given tables of Seebeck coefficients and conductivities by 1% or less, with a coefficient's size taken as at least 86 μV/K and at most 500.", "The undoped values hang on the gap, and the coefficient above all on the assumption that electrons and holes have the same relaxation time. At 900 K they hold only for a perfect crystal, since a real one's defects can outnumber so few carriers. At 300 and 600 K so few carriers cross the gap that they aren't given.", "A null Seebeck coefficient at one doping is where the Fermi level would lie over 0.5 eV beyond the gap, which wasn't calculated.", "The remaining notes are on the crystal's structure and ground state.", "The crystal lies 59 meV per atom above another structure of this formula, one from OQMD in space group Pmc2_1 too but with its atoms arranged differently."]}, "run_times": {"this_property": ["r²SCAN+SOC single point with band energies, 3 runs (8 atoms, 90 k-points): from 13 s (bands at 81 k-points) to 23 s (bands at 255 k-points) on 16 vCPUs (Intel Xeon), summing to 54 s.", "BoltzTraP2, band interpolation and Boltzmann transport, 2 runs (8 atoms, 6 bands): 15 s (449 irreducible k-points) and 18 s (477 irreducible k-points) on 4 vCPUs (AMD EPYC).", "BoltzTraP2, band interpolation and search for valleys (8 atoms, 6 bands, 449 irreducible k-points): 5 s on 4 vCPUs (AMD EPYC).", "Together these used 17 vCPU-minutes."]}}